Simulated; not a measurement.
{"material": "Ir(111) on CaF₂(111) (fluorite structure)", "family": "metal films on oxides and halides", "design": {"metal": "Ir(111)", "substrate": "CaF2(111)"}, "interface": "Ir(111) on CaF₂(111) (fluorite structure)", "metal_structure": "fcc", "model": "A clean film on a clean face, at 0 K. It is strained to a common cell with at least six of its atoms to a layer, and never to a smaller one or a multiple of that, even where the two lattices match, so it usually meets the face at many different sites. The work of adhesion is the work to part them, or twice the metal's surface energy if that is less. The contact angle follows from it by the Young–Dupré equation.", "method": "r²SCAN+rVV10 with PAW at 450 eV, in the DFT code. The learned potential PET-MAD searched for the face's reconstruction and the film's placing, and DFT relaxed the lowest that it found, with the ceramic's lower half held and the film's outer layers rigid. There is no dipole correction. Each material's crystal and surface energy, and an insulator's band edges, were calculated once beforehand, and aren't among this design's timed runs.", "check_against_measurements": {"summary": "The work of adhesion was compared with published wetting, mostly read at second hand (Harding 1970, Ogino 1973, Li 1992, Gladkikh 2015, and others). Nearly all is of liquid drops, whose works were divided by 0.78, the median ratio of the liquids' measured tensions to the calculated surface energies. On 46 pairs, changes were 0.73 J/m² off, against 0.84 for predicting none, but changes of substrate alone were no better than predicting none, and Fe, Co and Ni on silica came out about 1 J/m² too low. So the least change is supported only for a change of metal. A single contact angle, fitted to all pairs, does better, at 0.60. Pairs that reacted in the laboratory were left out, though some are allowed here, such as Ti on MgO. The angle was not scored, and the height and the barrier are unchecked. Three pairs that were found later, on Y₂O₃ and BaTiO₃, were missed by 0.4 to 0.6 J/m², and leave those figures nearly as they are. Only 16 of the listed crystals were compared, so the rest are unchecked, as are films of Sb, Bi and compounds.", "properties": {"work of adhesion": {"bar": "missed, with an error in a change of 0.73 J/m² where at most 0.45 was allowed, and 73% of signs right where 80% were needed", "least_change_taken_as_resolved": "0.8 J/m²"}}, "failed": {"a work of adhesion's change between two substrates": "an error in a change of 0.68 J/m², against a bar of 0.45 and 0.60 for predicting no change"}}, "known_limit": "The work to part is the strained film's, while the metal's surface energy is the unstrained one. The contact angle, the cap on the work of adhesion and any interface energy therefore mix the two, and may be biased where the strain changes the film's area by over 5%, as it does in this cell. The size of that bias wasn't calculated.", "work_of_adhesion_J_per_m2": 0.54, "work_to_part_J_per_m2": 0.54, "work_to_part_before_sides_relax_J_per_m2": 0.69, "work_to_part_by_PET_MAD_J_per_m2": 0.34, "given_back_as_sides_relax_J_per_m2": {"film": 0.03, "ceramic": 0.11}, "contact_angle_degrees": 144, "metal_surface_energy_J_per_m2": 2.91, "ceramic_surface_energy_mean_of_both_faces_J_per_m2": 0.6, "first_layer_above_highest_ceramic_atom_angstrom": 2.32, "first_layer_to_nearest_ceramic_atom": {"Ir–F": {"least_angstrom": 2.29, "mean_angstrom": 2.95, "film_atoms": 13, "film_atoms_near_the_least": 3, "near_means_within_angstrom": 0.35}, "Ir–Ca": {"least_angstrom": 3.35, "mean_angstrom": 3.63, "film_atoms": 13, "film_atoms_near_the_least": 7, "near_means_within_angstrom": 0.35}}, "in_the_top_angstrom_of_a_cell_of_the_bare_face": "1 F and 1 Ca", "area_angstrom2": 88.9, "film_principal_strains": [0.0365, 0.0365], "angle_as_laid_between_film_shortest_in_plane_bond_and_face_shortest_repeat_degrees": 5.2, "k_mesh": [3, 3, 1], "electron_barrier_with_HSE06_edges_eV": 4.47, "ceramic_HSE06_gap_on_its_mesh_eV": 9.53, "barrier_range_over_the_middle_atoms_eV": 0.27, "barrier_definition": "The bulk's HSE06 conduction edge, lined up on the electrostatic potential at the slab's middle atoms, less the slab's r²SCAN+rVV10 Fermi level. The range is the span of those atoms' line-ups. That span is between single sites of a thin, relaxed slab, and isn't the mean's error. In 173 test designs the innermost atoms alone moved the mean by at most about 0.25 eV.", "bulk_HSE06_and_r2SCAN_edges_seconds_on_16_CPUs": 4, "structure_relaxed_by_PET_MAD": {"cell_angstrom": [[-9.574, 3.317, 0.0], [-7.66, -6.633, 0.0], [0.0, 0.0, 27.954]], "elements": ["F", "F", "F", "F", "F", "F", "F", "Ca", "Ca", "Ca", "Ca", "Ca", "Ca", "Ca", "F", "F", "F", "F", "F", "F", "F", "F", "F", "F", "F", "F", "F", "F", "Ca", "Ca", "Ca", "Ca", "Ca", "Ca", "Ca", "F", "F", "F", "F", "F", "F", "F", "F", "F", "F", "F", "F", "F", "F", "Ca", "Ca", "Ca", "Ca", "Ca", "Ca", "Ca", "F", "F", "F", "F", "F", "F", "F", "Ir", "Ir", "Ir", "Ir", "Ir", "Ir", "Ir", "Ir", "Ir", "Ir", "Ir", "Ir", "Ir", "Ir", "Ir", "Ir", "Ir", "Ir", "Ir", "Ir", "Ir", "Ir", "Ir", "Ir", "Ir", "Ir", "Ir", "Ir", "Ir", "Ir", "Ir", "Ir", "Ir", "Ir", "Ir", "Ir", "Ir", "Ir", "Ir", "Ir", "Ir", "Ir", "Ir", "Ir", "Ir", "Ir", "Ir", "Ir", "Ir", "Ir", "Ir", "Ir"], "positions_angstrom": [[-9.57, -1.105, 5.5], [-7.655, 2.212, 5.5], [-5.74, -1.105, 5.5], [-11.485, -4.422, 5.5], [-1.91, -1.105, 5.5], [-7.655, -4.422, 5.5], [-13.4, -1.105, 5.5], [-11.488, -2.213, 6.313], [-9.573, 1.104, 6.313], [-7.658, -2.213, 6.313], [-5.743, 1.104, 6.313], [-3.828, -2.213, 6.313], [-9.573, -5.53, 6.313], [-15.318, -2.213, 6.313], [-13.402, -3.317, 7.116], [-11.487, -0.0, 7.116], [-9.572, -3.317, 7.116], [-7.657, -0.0, 7.116], [-5.742, -3.317, 7.116], [-3.827, -0.0, 7.116], [-17.232, -3.317, 7.116], [-11.489, -2.211, 8.659], [-9.574, 1.105, 8.659], [-7.659, -2.211, 8.659], [-5.744, 1.105, 8.659], [-3.829, -2.211, 8.659], [-9.574, -5.528, 8.659], [-15.319, -2.211, 8.659], [-13.404, -3.317, 9.454], [-11.489, 0.0, 9.454], [-9.574, -3.317, 9.454], [-7.66, 0.0, 9.454], [-5.745, -3.317, 9.454], [-3.83, 0.0, 9.454], [0.0, 0.0, 9.454], [-9.574, -1.144, 10.296], [-7.658, 2.204, 10.282], [-5.749, -1.099, 10.321], [-11.526, -4.399, 10.297], [-1.92, -1.103, 10.278], [-7.652, -4.416, 10.276], [-13.365, -1.078, 10.302], [-13.491, -3.251, 11.87], [-11.387, 0.053, 11.881], [-9.579, -3.41, 11.862], [-7.762, 0.025, 11.877], [-5.722, -3.397, 11.86], [-3.764, 0.07, 11.858], [-9.576, 3.325, 11.83], [-9.571, -1.177, 12.628], [-7.671, 2.208, 12.607], [-5.748, -1.102, 12.61], [-11.547, -4.393, 12.626], [-1.922, -1.078, 12.602], [-7.643, -4.422, 12.599], [-13.354, -1.062, 12.636], [-11.492, -2.212, 13.28], [-9.611, 1.328, 13.664], [-7.639, -2.25, 13.31], [-5.782, 1.109, 13.276], [-3.814, -2.172, 13.29], [-9.425, -5.553, 13.635], [-15.443, -2.301, 13.638], [-18.112, 2.528, 15.99], [-20.947, 2.784, 15.98], [-14.14, -0.236, 15.986], [-22.528, 0.495, 15.979], [-16.928, 0.037, 15.966], [-15.731, -2.534, 15.884], [-16.485, 4.802, 15.975], [-19.756, 0.27, 15.978], [-18.618, -2.284, 15.881], [-9.729, 1.73, 15.887], [-21.397, -2.048, 15.99], [-12.58, 2.036, 15.976], [-15.329, 2.294, 16.008], [-17.979, 4.183, 18.095], [-11.192, 1.114, 18.084], [-14.006, 1.356, 18.141], [-12.831, -1.191, 18.124], [-16.806, 1.62, 18.139], [-15.642, -0.94, 18.085], [-24.032, -0.162, 18.084], [-19.599, 1.875, 18.124], [-18.422, -0.697, 18.077], [-17.246, -3.233, 17.984], [-21.217, -0.43, 18.125], [-12.373, 3.645, 18.093], [-15.178, 3.913, 18.143], [-8.259, 2.465, 20.24], [-11.058, 2.72, 20.24], [-13.857, 2.975, 20.24], [-12.678, 0.424, 20.24], [-16.655, 3.23, 20.24], [-15.477, 0.679, 20.24], [-14.299, -1.872, 20.24], [-19.454, 3.485, 20.24], [-18.276, 0.934, 20.24], [-17.097, -1.617, 20.24], [-21.074, 1.189, 20.24], [-19.896, -1.362, 20.24], [-22.695, -1.107, 20.24], [-18.128, 2.55, 22.454], [-20.927, 2.805, 22.454], [-14.151, -0.257, 22.454], [-22.547, 0.509, 22.454], [-16.95, -0.002, 22.454], [-15.772, -2.553, 22.454], [-16.508, 4.846, 22.454], [-19.749, 0.254, 22.454], [-18.57, -2.298, 22.454], [-9.732, 1.784, 22.454], [-21.369, -2.043, 22.454], [-12.531, 2.039, 22.454], [-15.33, 2.295, 22.454]]}, "structure_relaxed_by_DFT": {"cell_angstrom": [[-9.574, 3.317, 0.0], [-7.66, -6.633, 0.0], [0.0, 0.0, 27.954]], "elements": ["F", "F", "F", "F", "F", "F", "F", "Ca", "Ca", "Ca", "Ca", "Ca", "Ca", "Ca", "F", "F", "F", "F", "F", "F", "F", "F", "F", "F", "F", "F", "F", "F", "Ca", "Ca", "Ca", "Ca", "Ca", "Ca", "Ca", "F", "F", "F", "F", "F", "F", "F", "F", "F", "F", "F", "F", "F", "F", "Ca", "Ca", "Ca", "Ca", "Ca", "Ca", "Ca", "F", "F", "F", "F", "F", "F", "F", "Ir", "Ir", "Ir", "Ir", "Ir", "Ir", "Ir", "Ir", "Ir", "Ir", "Ir", "Ir", "Ir", "Ir", "Ir", "Ir", "Ir", "Ir", "Ir", "Ir", "Ir", "Ir", "Ir", "Ir", "Ir", "Ir", "Ir", "Ir", "Ir", "Ir", "Ir", "Ir", "Ir", "Ir", "Ir", "Ir", "Ir", "Ir", "Ir", "Ir", "Ir", "Ir", "Ir", "Ir", "Ir", "Ir", "Ir", "Ir", "Ir", "Ir", "Ir", "Ir"], "positions_angstrom": [[-9.57, -1.105, 5.5], [-7.655, 2.212, 5.5], [-5.74, -1.105, 5.5], [-11.485, -4.422, 5.5], [-1.91, -1.105, 5.5], [-7.655, -4.422, 5.5], [-13.4, -1.105, 5.5], [-11.488, -2.213, 6.313], [-9.573, 1.104, 6.313], [-7.658, -2.213, 6.313], [-5.743, 1.104, 6.313], [-3.828, -2.213, 6.313], [-9.573, -5.53, 6.313], [-15.318, -2.213, 6.313], [-13.402, -3.317, 7.116], [-11.487, -0.0, 7.116], [-9.572, -3.317, 7.116], [-7.657, -0.0, 7.116], [-5.742, -3.317, 7.116], [-3.827, -0.0, 7.116], [-17.232, -3.317, 7.116], [-11.489, -2.211, 8.659], [-9.574, 1.105, 8.659], [-7.659, -2.211, 8.659], [-5.744, 1.105, 8.659], [-3.829, -2.211, 8.659], [-9.574, -5.528, 8.659], [-15.319, -2.211, 8.659], [-13.404, -3.317, 9.454], [-11.489, 0.0, 9.454], [-9.574, -3.317, 9.454], [-7.66, 0.0, 9.454], [-5.745, -3.317, 9.454], [-3.83, 0.0, 9.454], [0.0, 0.0, 9.454], [-9.574, -1.146, 10.251], [-7.66, 2.205, 10.234], [-5.747, -1.103, 10.291], [-11.525, -4.4, 10.251], [-1.92, -1.103, 10.233], [-7.656, -4.418, 10.23], [-13.367, -1.082, 10.252], [-13.502, -3.246, 11.81], [-11.38, 0.055, 11.817], [-9.581, -3.421, 11.808], [-7.774, 0.036, 11.814], [-5.723, -3.422, 11.802], [-3.747, 0.079, 11.804], [-9.576, 3.324, 11.77], [-9.569, -1.163, 12.595], [-7.675, 2.21, 12.574], [-5.746, -1.102, 12.598], [-11.539, -4.398, 12.592], [-1.918, -1.08, 12.574], [-7.645, -4.427, 12.568], [-13.361, -1.068, 12.592], [-11.491, -2.211, 13.175], [-9.61, 1.325, 13.58], [-7.639, -2.247, 13.195], [-5.78, 1.112, 13.17], [-3.816, -2.177, 13.174], [-9.41, -5.568, 13.564], [-15.46, -2.311, 13.568], [-18.116, 2.516, 15.927], [-20.946, 2.776, 15.918], [-14.132, -0.245, 15.923], [-22.519, 0.492, 15.917], [-16.932, 0.031, 15.902], [-15.713, -2.532, 15.836], [-16.481, 4.8, 15.91], [-19.755, 0.271, 15.916], [-18.63, -2.279, 15.836], [-9.729, 1.704, 15.838], [-21.396, -2.05, 15.926], [-12.574, 2.025, 15.91], [-15.328, 2.286, 15.944], [-17.982, 4.176, 18.022], [-11.19, 1.111, 18.012], [-14.003, 1.35, 18.071], [-12.834, -1.206, 18.048], [-16.802, 1.602, 18.07], [-15.641, -0.959, 18.014], [-24.039, -0.178, 18.011], [-19.599, 1.868, 18.048], [-18.415, -0.712, 18.006], [-17.243, -3.244, 17.932], [-21.213, -0.443, 18.049], [-12.365, 3.638, 18.02], [-15.182, 3.902, 18.073], [-8.258, 2.456, 20.16], [-11.057, 2.711, 20.16], [-13.856, 2.966, 20.16], [-12.677, 0.415, 20.16], [-16.654, 3.221, 20.16], [-15.476, 0.67, 20.16], [-14.298, -1.882, 20.16], [-19.453, 3.476, 20.16], [-18.275, 0.925, 20.16], [-17.096, -1.626, 20.16], [-21.074, 1.18, 20.16], [-19.895, -1.371, 20.16], [-22.694, -1.116, 20.16], [-18.128, 2.541, 22.374], [-20.926, 2.796, 22.374], [-14.15, -0.266, 22.374], [-22.546, 0.5, 22.374], [-16.949, -0.011, 22.374], [-15.771, -2.562, 22.374], [-16.507, 4.837, 22.374], [-19.748, 0.244, 22.374], [-18.569, -2.307, 22.374], [-9.731, 1.775, 22.374], [-21.368, -2.052, 22.374], [-12.53, 2.03, 22.374], [-15.329, 2.286, 22.374]]}, "run_times": ["search of a film's placings with PET-MAD (115 atoms): 71 s on 16 vCPUs (AMD EPYC).", "r²SCAN+rVV10 relaxation of a slab, 5 runs (52 to 115 atoms): 49 to 256 s each on 16 vCPUs (AMD EPYC).", "r²SCAN+rVV10 levels of a slab (115 atoms): 79 s on 16 vCPUs (AMD EPYC)."]}